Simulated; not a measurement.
{"formula": "TlCuSe2", "space_group": "I-42d", "property": "relaxed structure and ground state", "method": {"name": "PBEsol", "program": "dft", "in_general": "The crystal is relaxed with density functional theory in a plane-wave PAW code, using PBEsol, a GGA functional, with spin. DFT starts from a learned potential's guess (PET-MAD or PET-OMat) where that lies near the starting structure, and from the starting structure too where the guess goes far. A few collinear magnetic orders are tried wherever a moment survives, and the relaxation keeps the starting symmetry unless such an order lowers it. All this is at 0 K, for perfectly ordered crystals, without zero-point energy, spin–orbit coupling, a Hubbard U or long-range dispersion forces."}, "values": {"volume_Å3_per_atom": 25.11, "density_g_per_cm3": 7.04, "formation_energy_eV_per_atom": -0.204, "band_gap_eV": 0.0, "magnetic_order": "none"}, "structure": {"cell": {"a": 5.844, "c": 11.766}, "sites": [["Tl", "4a", 0, 0, 0], ["Cu", "4b", 0, 0, 0.5], ["Se", "8d", 0.2987, 0.25, 0.125]], "relaxed_in": "PBEsol", "starting_structure": "a measured one from the Crystallography Open Database", "before_relaxation": {"space_group": "I-42d", "cell": {"a": 5.844, "c": 11.623}, "sites": [["Tl", "4a", 0, 0, 0], ["Cu", "4b", 0, 0, 0.5], ["Se", "8d", 0.27, 0.25, 0.125]]}}, "measured": ["Measured at an unlisted temperature: a = 5.844 Å and c = 11.623 Å (Hahn et al., Zeitschrift für anorganische und allgemeine Chemie 271, 153, 1953; COD 1542209). The relaxed volume is 1.2% larger. In the measured cell, the relaxed fractional coordinates put every atom within 0.17 Å of its measured place."], "notes_on_the_results": {"notes": ["Relaxed TlCuSe₂: space group I-42d, 8 atoms in the primitive cell, 25.11 Å³ per atom, 7.04 g/cm³", "Neighbours: Tl has 4 Se at 2.71 Å [TlSe₄ tetrahedron, angles 107 to 114°]. Cu has 4 Se at 2.38 Å [CuSe₄ tetrahedron, angles 104 to 112°]. Se has 2 Cu at 2.38 Å (121° apart) and 2 Tl at 2.71 Å.", "DFT ends in this structure both from the starting structure and from a learned potential's guess.", "Formation energy: −0.204 eV per atom, from hcp Tl (space group P6_3/mmc), fcc Cu (space group Fm-3m) and trigonal Se (space group P3_121).", "Magnetism: no moments. No lower state came from starting with parallel spins.", "Band gap (PBEsol): none, as the valence and conduction bands overlap, by at least 0.08 eV. The density of states at the Fermi level, averaged over about 0.1 eV, is 0.08 per eV per atom."]}, "run_times": {"this_calculation": ["PBEsol single point, 6 runs (8 atoms): from 8 s (144 k-points, spin-polarised, light settings) to 19 s (432 k-points) on 4 vCPUs, summing to 68 s.", "PBEsol relaxation, 2 runs (8 atoms, 5 steps): 13 s (75 k-points) and 19 s (200 k-points) on 4 vCPUs (AMD EPYC).", "PBEsol single point with band energies, 3 runs (8 atoms, 245 k-points): from 9 s (bands at 7 k-points) to 37 s (bands at 105 k-points) on 4 vCPUs, summing to 55 s.", "PBEsol single point with band energies (8 atoms, 245 k-points, bands at 336 k-points): 20 s on 16 vCPUs (Intel Xeon).", "Together these used 16 vCPU-minutes."]}}